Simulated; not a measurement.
{"formula": "LaPd7As2", "space_group": "I4/mmm", "property": "plasma frequency and Fermi velocity", "method": {"name": "r²SCAN", "program": "The DFT code and BoltzTraP2 26.3.1", "known_error": "In our tests on 28 metals, its plasma frequencies missed the measured ones by 13% in the median and were mostly too high, most of all in the magnets Fe and FeSn, at 1.7 and 2.6 times the measured."}, "notes": ["BoltzTraP2 interpolated the bands from 119 irreducible k-points. The sums over the Fermi surface are at 300 K, without spin–orbit coupling. The plasma frequency is Drude's, unscreened. All electrons are taken to have one mean free path λ, which isn't calculated. Correlations that make electrons heavier are left out."], "structure": {"cell": {"a": 4.172, "c": 20.208}, "sites": [["La", "2a", 0, 0, 0], ["Pd", "2b", 0, 0, 0.5], ["Pd", "4d", 0, 0.5, 0.25], ["Pd", "8g", 0, 0.5, 0.1073], ["As", "4e", 0, 0, 0.3236]], "relaxed_in": "r²SCAN", "starting_structure": "a calculated one from the Alexandria database"}, "values": {"plasma_frequency_eV": 3.77, "rms_fermi_velocity_1e5_m_per_s": 4.87, "resistivity_times_mean_free_path_1e-16_ohm_m2": 18.3, "lowest_plasma_frequency_eV": 3.12, "highest_plasma_frequency_eV": 4.06, "resistivity_times_mean_free_path_along_best_axis_1e-16_ohm_m2": 15.1, "resistivity_times_mean_free_path_along_worst_axis_1e-16_ohm_m2": 31.3}, "ground_state": {"method": "r²SCAN", "program": "dft", "energy_above_hull_meV_per_atom": 76, "magnetic_order": "none"}, "notes_on_the_results": {"notes": ["The plasma frequency is 4.06 eV in the ab plane and 3.12 along c, with a root mean square of 3.77. On their own k-mesh, these sums have 0.40 states per eV and atom at the Fermi level.", "The resistivity times λ is 15.1 × 10⁻¹⁶ Ω m² in the ab plane and 31.3 along c, with a harmonic mean of 18.3."]}, "run_times": {"this_property": ["r²SCAN single point with band energies (10 atoms, 256 k-points, bands at 60 k-points): 17 s on 4 vCPUs (Intel Xeon).", "r²SCAN single point with band energies, 2 runs (10 atoms, 256 k-points): 10 s (bands at 119 k-points) and 21 s (bands at 320 k-points) on 16 vCPUs (AMD EPYC).", "BoltzTraP2, band interpolation and Boltzmann transport, 2 runs (10 atoms, 5 bands): 5 s (60 irreducible k-points) and 5 s (119 irreducible k-points) on 4 vCPUs (Intel Xeon).", "Together these used 10 vCPU-minutes."]}}